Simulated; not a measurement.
{"formula": "Nb2CoAs", "space_group": "P2_1/m", "property": "altermagnetism and spin splitting", "method": {"name": "r²SCAN", "program": "dft", "known_error": "Its classing of a given order agreed with a second analysis for all 137 antiferromagnets in our tests, so it is as sure as the calculated order and structure."}, "notes": ["In the calculated order, spins are opposed in half of the Co–Co pairs at 3.62 Å and in 1/4 at 4.06 Å. The real crystal's pattern can be another.", "The remaining notes are on the crystal's structure and ground state.", "r²SCAN puts the magnetic metals Cr, Fe and Co too low in energy beside many of their compounds, so one that has been made can seem unstable, most of all where that element is among its competing phases.", "A non-collinear magnetic order, of which none was calculated, may be lower.", "r²SCAN can give a metal moments that are too large, or that the real one lacks, and can choose the wrong order."], "caution": "The crystal's structure or ground state is in some doubt; see the notes after the results.", "values": {"is_altermagnet": false, "largest_spin_moment_within_a_sphere_μB": 1.07}, "structure": {"cell": {"a": 5.067, "b": 3.624, "c": 7.179, "beta": 110.29}, "sites": [["Nb", "2e", 0.2066, 0.25, 0.4193], ["Nb", "2e", 0.738, 0.25, 0.9356], ["Co", "2e", 0.1317, 0.25, 0.7946], ["As", "2e", 0.6298, 0.25, 0.288]], "relaxed_in": "r²SCAN", "starting_structure": "a calculated one from the Alexandria database"}, "ground_state": {"method": "r²SCAN", "program": "dft", "energy_above_hull_meV_per_atom": 34, "magnetic_order": "antiferromagnetic", "kind_of_order_is_decided_in_this_method": false}, "notes_on_the_results": {"notes": ["It isn't an altermagnet, since a translation takes one spin's atoms to the other's, which makes the two spins' bands the same at every k-point. None of the orders that were searched is one.", "The remaining notes are on the crystal's structure and ground state.", "The magnetic order is undecided, since the lowest states are too close to rank with confidence.", "In its magnetic order, a distortion shifts atoms by up to 0.03 Å, which is averaged out in the structure that is given."]}}